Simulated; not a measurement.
{"formula": "CsSbF6", "space_group": "R-3", "property": "refractive index and optical absorption", "method": {"name": "r²SCAN by independent particles, moved to HSE06's gap, without excitons, local fields, phonons or spin–orbit coupling", "program": "dft", "known_error": "In our tests on 54 crystals with direct gaps over 1.2 eV, it missed the refractive index measured below the gap by 3% on average, while Abbe numbers were about a quarter too high, and absorption near the edge was often only half the measured."}, "notes": ["If p, d or f levels of Sb form a band edge, spin–orbit coupling mixes them, which can brighten a weak or forbidden transition, though not one that parity forbids, and can shrink the spread between polarisations.", "The onsets rest on HSE06's gap, which is too narrow in such halides, and leave out excitons, which lower a real edge and so take back part of that error. In our tests on five, that gap lay from 1.5 eV under the measured edge of absorption to 0.3 above it.", "The remaining notes are on the crystal's structure and ground state.", "The gap of a halide in r²SCAN is typically 25 to 35% too narrow, by our tests."], "structure": {"cell": {"a": 7.867, "c": 8.088}, "sites": [["Cs", "3a", 0, 0, 0], ["Sb", "3b", 0, 0, 0.5], ["F", "18f", 0.051, 0.2156, 0.6376]], "relaxed_in": "r²SCAN", "starting_structure": "a measured one from the Crystallography Open Database"}, "values": {"refractive_index_at_long_wavelengths": 1.44, "electronic_permittivity": 2.07, "refractive_index_at_589_nm": 1.45, "refractive_index_at_589_nm_by_polarisation": {"across c": 1.44, "along c": 1.45}, "birefringence_at_long_wavelengths": 0.008, "birefringence_at_589_nm": 0.008, "abbe_number": 89, "onset_of_direct_absorption_at_1_per_μm_eV": 8.2, "onset_above_band_gap_eV": 0.35, "onset_of_direct_absorption_at_10_per_μm_eV": 8.52, "direct_absorption_at_589_nm_per_μm": 0, "efficiency_of_an_ideal_solar_cell_0.5_μm_thick_by_direct_absorption_percent": 0.0}, "measured": ["The measured refractive index is 1.406, for light polarised along c, for white light, by grain immersion, on a powder (Swanson et al., NBS Monograph 25, Section 4, 1966).", "The measured refractive index is 1.4, for light polarised in the basal plane, for white light, by grain immersion, on a powder (Swanson et al., NBS Monograph 25, Section 4, 1966).", "An index that is measured with visible or near-infrared light lies above its long-wavelength limit, and the more so the nearer the light is to the gap."], "ground_state": {"method": "r²SCAN", "program": "dft", "energy_above_hull_meV_per_atom": 0, "magnetic_order": "none"}, "notes_on_the_results": {"notes": ["Every transition is moved up by 1.48 eV, which makes the least direct gap 7.93 eV, as in HSE06. The band gap in HSE06 is 7.85 eV, and without phonons nothing is absorbed between the two.", "The transition across r²SCAN's least direct gap, at Γ, is forbidden or nearly so: its Kane energy 2|p|²/m is under 0.01 eV. The first transition at that point whose mean Kane energy is 1 eV or more lies 0.33 eV higher.", "Some polarisation reaches 1 per μm at 8.16 eV, and at 8.42 eV all of them do, a spread of 0.26 eV. By axis, it is first reached at 8.16 eV across c and 8.42 eV along c.", "Up to 15 eV, the mean ε₂, smoothed, has peaks of 1.9 at 9.3 eV, 1.6 at 11.9 eV and 2.2 at 13.6 eV."]}, "run_times": {"this_property": ["HSE06 single point with band energies (8 atoms, 54 k-points, bands at 2 k-points): 11 s on 16 vCPUs (AMD EPYC).", "r²SCAN single point with independent-particle optics, 2 runs (8 atoms, 128 k-points): 8 s (1 k-point for the optics, 20 empty bands) and 4.3 min (32 empty bands) on 4 vCPUs (AMD EPYC).", "Together these used 21 vCPU-minutes."]}}